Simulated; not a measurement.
{"series": "Fluorite oxides with 1 Mg on cation sites and 1 anion vacancy, in a cell of 32 formula units, as a (111) film at +1% strain", "what_changes": "the host", "about": "These values are gathered from the members' own records, and the series may have further members that aren't given here. A pair of members is compared in the methods that have both. The methods disagree on it if two put it in opposite orders, each by more than any stated margin, and it's otherwise too close to tell if one is within that margin. Signs are counted likewise. A percentage is null where the mean size is within the margin. Agreement between methods doesn't show that they're right.", "quantities": [{"quantity": "the monoclinic (P2₁/c) phase's energy over that of the polar phase in the film's named orientation, in meV per formula unit"}, {"quantity": "the tetragonal (P4₂/nmc) phase's energy over that of the polar phase in the film's named orientation, in meV per formula unit"}, {"quantity": "the best-oriented polar phase's energy over that of the polar phase in the film's named orientation, in meV per formula unit"}, {"quantity": "the polar phase's gap, in eV", "methods_and_checks": ["DFT, from structures that the learned potential PET-MAD proposed. Each semilocal functional has its own relaxations, and any other method is a single point on those of r²SCAN+rVV10. A film is a bulk cell, strained from its own composition's stress-free polar phase. The gap counts a defect's level. The nearest checks against measurements follow. The HSE06 gap, against a film of Hf0.5Zr0.5O2: 6% too high on 1 value (mark 10%). This met our marks."], "members": [{"member": "Hf0.5Zr0.5O2", "r²SCAN+rVV10": 4.09, "r²SCAN": 4.16, "PBEsol": 3.66, "LDA": 3.64}, {"member": "HfO2", "r²SCAN+rVV10": 4.19, "r²SCAN": 4.28, "PBEsol": 3.76, "LDA": 3.72}, {"member": "ZrO2", "r²SCAN+rVV10": 4.0, "r²SCAN": 4.06, "PBEsol": 3.58, "LDA": 3.56}], "agreement": {"margin": 0.03, "all methods": {"on_each_member's_sign": {"agree": 3, "disagree": 0}, "on_each_pair's_order": {"agree": 3, "disagree": 0}}, "r²SCAN against r²SCAN+rVV10": {"on_each_member's_sign": {"agree": 3, "disagree": 0}, "on_each_pair's_order": {"agree": 3, "disagree": 0}, "mean_difference": 0.0733, "mean_absolute_difference_as_percent_of_the_mean_size": 1.8, "mean_absolute_difference_in_changes_between_members_as_percent_of_their_mean_size": 15.8}, "PBEsol against r²SCAN+rVV10": {"on_each_member's_sign": {"agree": 3, "disagree": 0}, "on_each_pair's_order": {"agree": 3, "disagree": 0}, "mean_difference": -0.427, "mean_absolute_difference_as_percent_of_the_mean_size": 10.4, "mean_absolute_difference_in_changes_between_members_as_percent_of_their_mean_size": 5.3}, "LDA against r²SCAN+rVV10": {"on_each_member's_sign": {"agree": 3, "disagree": 0}, "on_each_pair's_order": {"agree": 3, "disagree": 0}, "mean_difference": -0.453, "mean_absolute_difference_as_percent_of_the_mean_size": 11.1, "mean_absolute_difference_in_changes_between_members_as_percent_of_their_mean_size": 15.8}}}, {"quantity": "the barrier to uniform reversal by the tetragonal structure, in meV per formula unit"}, {"quantity": "the barrier to uniform reversal across the cation planes, in meV per formula unit"}, {"quantity": "the barrier on the lowest free path found, in meV per formula unit"}, {"quantity": "the polarisation that reverses by the tetragonal structure, in μC/cm²", "methods_and_checks": ["DFT, from structures that the learned potential PET-MAD proposed. Each semilocal functional has its own relaxations, and any other method is a single point on those of r²SCAN+rVV10. A film is a bulk cell, strained from its own composition's stress-free polar phase. The nearest checks against measurements follow, for r²SCAN+rVV10. The polarisation by the tetragonal route, against spontaneous ones inferred from Y-doped HfO2 films: 12% off on 3 values (mark 20%). This met our marks. That polarisation, against √3 times the remanent one of (111) HfO2 films with Ce, Y or Zr: 2.1 times as large on 5 values (mark 20%); the changes are 46% off; 2 of 2 go the right way. This missed our marks. A remanent value counts only the part of a film that is polar and switches."], "members": [{"member": "Hf0.5Zr0.5O2", "r²SCAN+rVV10": 47.2, "r²SCAN": 45.3, "PBEsol": 47.9, "LDA": 49.9}, {"member": "HfO2", "r²SCAN+rVV10": 47.9, "r²SCAN": 45.9, "PBEsol": 48.3, "LDA": 50.6}, {"member": "ZrO2", "r²SCAN+rVV10": 46.7, "r²SCAN": 44.6, "PBEsol": 47.5, "LDA": 49.3}], "agreement": {"margin": 0.3, "all methods": {"on_each_member's_sign": {"agree": 3, "disagree": 0}, "on_each_pair's_order": {"agree": 3, "disagree": 0}}, "r²SCAN against r²SCAN+rVV10": {"on_each_member's_sign": {"agree": 3, "disagree": 0}, "on_each_pair's_order": {"agree": 3, "disagree": 0}, "mean_difference": -2.0, "mean_absolute_difference_as_percent_of_the_mean_size": 4.2, "mean_absolute_difference_in_changes_between_members_as_percent_of_their_mean_size": 16.7}, "PBEsol against r²SCAN+rVV10": {"on_each_member's_sign": {"agree": 3, "disagree": 0}, "on_each_pair's_order": {"agree": 3, "disagree": 0}, "mean_difference": 0.633, "mean_absolute_difference_as_percent_of_the_mean_size": 1.3, "mean_absolute_difference_in_changes_between_members_as_percent_of_their_mean_size": 33.3}, "LDA against r²SCAN+rVV10": {"on_each_member's_sign": {"agree": 3, "disagree": 0}, "on_each_pair's_order": {"agree": 3, "disagree": 0}, "mean_difference": 2.67, "mean_absolute_difference_as_percent_of_the_mean_size": 5.6, "mean_absolute_difference_in_changes_between_members_as_percent_of_their_mean_size": 8.3}}}, {"quantity": "the polarisation that reverses across the cation planes, in μC/cm²", "methods_and_checks": ["DFT, from structures that the learned potential PET-MAD proposed. Each semilocal functional has its own relaxations, and any other method is a single point on those of r²SCAN+rVV10. A film is a bulk cell, strained from its own composition's stress-free polar phase. The nearest checks against measurements follow, for r²SCAN+rVV10. The polarisation by the tetragonal route, against spontaneous ones inferred from Y-doped HfO2 films: 12% off on 3 values (mark 20%). This met our marks. That polarisation, against √3 times the remanent one of (111) HfO2 films with Ce, Y or Zr: 2.1 times as large on 5 values (mark 20%); the changes are 46% off; 2 of 2 go the right way. This missed our marks. A remanent value counts only the part of a film that is polar and switches."], "members": [{"member": "Hf0.5Zr0.5O2", "r²SCAN+rVV10": 67.7, "r²SCAN": 69.1, "PBEsol": 67.4, "LDA": 67.2}, {"member": "HfO2", "r²SCAN+rVV10": 68.2, "r²SCAN": 69.6, "PBEsol": 67.8, "LDA": 67.5}, {"member": "ZrO2", "r²SCAN+rVV10": 67.3, "r²SCAN": 68.9, "PBEsol": 67.0, "LDA": 66.9}], "agreement": {"margin": 0.3, "all methods": {"on_each_member's_sign": {"agree": 3, "disagree": 0}, "on_each_pair's_order": {"agree": 1, "disagree": 0, "too_close_to_tell": 2}}, "r²SCAN against r²SCAN+rVV10": {"on_each_member's_sign": {"agree": 3, "disagree": 0}, "on_each_pair's_order": {"agree": 2, "disagree": 0, "too_close_to_tell": 1}, "mean_difference": 1.47, "mean_absolute_difference_as_percent_of_the_mean_size": 2.2, "mean_absolute_difference_in_changes_between_members_as_percent_of_their_mean_size": 22.2}, "PBEsol against r²SCAN+rVV10": {"on_each_member's_sign": {"agree": 3, "disagree": 0}, "on_each_pair's_order": {"agree": 3, "disagree": 0}, "mean_difference": -0.333, "mean_absolute_difference_as_percent_of_the_mean_size": 0.5, "mean_absolute_difference_in_changes_between_members_as_percent_of_their_mean_size": 11.1}, "LDA against r²SCAN+rVV10": {"on_each_member's_sign": {"agree": 3, "disagree": 0}, "on_each_pair's_order": {"agree": 1, "disagree": 0, "too_close_to_tell": 2}, "mean_difference": -0.533, "mean_absolute_difference_as_percent_of_the_mean_size": 0.8, "mean_absolute_difference_in_changes_between_members_as_percent_of_their_mean_size": 33.3}}}]}